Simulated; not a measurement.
{"formula": "LiBeBO3", "space_group": "P-1", "property": "effective masses", "method": {"name": "r²SCAN without spin–orbit coupling or phonons, as the bare bands' conductivity masses, averaged over each edge's carriers at 300 K", "program": "The DFT code and BoltzTraP2 26.3.1"}, "notes": ["A carrier's mass is the harmonic mean over directions.", "The distance to the next band is the least at one k-point, among the states within 0.1 eV of the edge.", "Coordinates of k are in the reciprocal axes of the conventional cell.", "The remaining notes are on the crystal's structure and ground state.", "The gap in r²SCAN is typically 20 to 30% too narrow, by our tests."], "caution": "Some of these results are doubtful; see the notes after them.", "structure": {"cell": {"a": 4.605, "b": 4.667, "c": 5.852, "alpha": 68.28, "beta": 72.18, "gamma": 61.13}, "sites": [["Li", "2i", 0.2439, 0.13, 0.1617], ["Be", "2i", 0.142, 0.2733, 0.6567], ["B", "2i", 0.4293, 0.5979, 0.7312], ["O", "2i", 0.1692, 0.9016, 0.7403], ["O", "2i", 0.2433, 0.4223, 0.3399], ["O", "2i", 0.3756, 0.3108, 0.7927]], "relaxed_in": "r²SCAN", "starting_structure": "a measured one from the Crystallography Open Database"}, "values": {"electron_mass_mₑ": 0.64, "electron_masses_by_direction_mₑ": {"at 13° from c": 0.43, "at 20° from the normal to the bc plane": 0.77, "at 22° from b": 0.95}, "electron_density_of_states_mass_mₑ": 0.66, "effective_density_of_conduction_states_at_300_K_per_cm3": 1.4e+19, "conduction_bottom_at": "Γ", "distance_to_the_next_conduction_band_eV": 0.6, "hole_mass_mₑ": 5.4, "hole_masses_by_direction_mₑ": {"at 40° from b": 2.7, "at 26° from the normal to the bc plane": 7.8, "at 9° from c": 17}, "hole_density_of_states_mass_mₑ": 12, "effective_density_of_valence_states_at_300_K_per_cm3": 9.8e+20, "valence_top_at": "zone-boundary point k = (0.5, 0, 0.5)", "distance_to_the_next_valence_band_eV": 0.13}, "ground_state": {"method": "r²SCAN", "program": "dft", "energy_above_hull_meV_per_atom": 10, "magnetic_order": "none"}, "notes_on_the_results": {"notes": ["HSE06 puts the valence top near k = (−0.25, 0.25, 0.08), so the holes' masses may differ from these."], "on_the_method": {"known_error": "We have no test on bands as narrow as its holes', whose masses depend strongly on the functional, and whose real carriers often hop as small polarons, while in our tests the electrons' masses of 12 semiconductors were 8% off HSE06's."}}, "run_times": {"this_property": ["r²SCAN single point with band energies, 5 runs (12 atoms, 100 k-points): from 4 s (bands at 268 k-points) to 8 s (bands at 320 k-points) on 16 vCPUs, summing to 33 s.", "BoltzTraP2, band interpolation and Boltzmann transport (12 atoms, 4 bands, 808 irreducible k-points): 21 s on 4 vCPUs (Intel Xeon).", "Together these used 10 vCPU-minutes."]}}